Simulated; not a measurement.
{"formula": "Sr3Ti2O7", "space_group": "I4/mmm", "property": "an insulator's optical gap, which is its quasiparticle gap less the exciton's binding", "method": {"name": "G₀W₀ with the Bethe–Salpeter equation, starting from the crystal as relaxed in r²SCAN", "program": "dft", "as_run": ["Optical gap by G₀W₀ and the Bethe–Salpeter equation, in the DFT code, from r²SCAN's states on its structure from r²SCAN. Spin–orbit coupling, phonons and the ions' screening are left out."], "by_quantity": ["optical gap: G₀W₀ and the Bethe–Salpeter equation, for the lowest exciton, which may be dark or indirect; estimated for the indirect exciton, with the direct one at 3.65 eV"], "in_general": "The lowest singlet exciton's binding energy is taken off G₀W₀'s gap from r²SCAN. Spin–orbit coupling, phonons and the ions' screening are left out. The result missed 45 measured optical gaps above 3 eV by 0.4 eV on average, against HSE06's 0.8. It averaged 0.3 eV too low above 5 eV. Those tests extrapolated the basis, where this calculation takes the DFT code's correction for it, and their errors needn't hold where compact d or f levels form a band edge. The DFT code calculates the quasiparticle levels and solves the equation. Our own scripts extrapolate both in k-points, apply the DFT code's correction for the incomplete basis, subtract the binding from the gap, and use the Wannier–Mott formula for an exciton that is too wide.", "caveats": ["No parameter was fitted to measurement, but r²SCAN is G₀W₀'s usual start here because it came nearest to measured gaps in tests, which may have included this crystal."]}, "notes": ["Optical gap by G₀W₀ and the Bethe–Salpeter equation, in the DFT code, from r²SCAN's states on its structure from r²SCAN. Spin–orbit coupling, phonons and the ions' screening are left out."], "caution": "Some of these results are doubtful; see the notes after them.", "structure": {"cell": {"a": 3.902, "c": 20.343}, "sites": [["Sr", "2a", 0, 0, 0], ["Sr", "4e", 0, 0, 0.1843], ["Ti", "4e", 0, 0, 0.4024], ["O", "2b", 0, 0, 0.5], ["O", "4e", 0, 0, 0.3064], ["O", "8g", 0, 0.5, 0.0961]], "relaxed_in": "r²SCAN", "starting_structure": "a measured one from the Crystallography Open Database"}, "values": {"optical_gap_by_G₀W₀_and_the_Bethe–Salpeter_equation_in_eV": "3.32 (estimated for the indirect exciton, with the direct one at 3.65 eV)", "energy_of_the_lowest_direct_exciton_by_G₀W₀_and_the_Bethe–Salpeter_equation_in_eV": 3.65, "excess_of_the_least_direct_gap_over_the_band_gap_by_G₀W₀_before_the_exciton_in_eV": 0.33, "binding_energy_of_the_exciton_that_the_optical_gap_counts_in_eV": 0.33, "band_gap_by_G₀W₀_before_the_exciton_in_eV": 3.65, "is_found_to_have_a_dark_or_weak_lowest_exciton_with_no_bright_line_within_0.4_eV_(counted_as_no_if_its_brightness_isn't_calculated)": false}, "notes_on_the_results": {"notes": ["Band gap by G₀W₀: 3.65 eV, indirect, from the zone-boundary point k = (0.5, 0.5, 0) to Γ. The least direct gap is 3.98 eV, at Γ. Here k is in the reciprocal axes of the conventional cell.", "On r²SCAN's bands, all moved by one shift, the equation binds the lowest singlet exciton by 0.34 eV below the least direct gap, with an electronic permittivity of 4.57 in the random-phase approximation, after numerical corrections to the 0.34 and 0.33 eV that meshes of 288 and 675 k-points give. On G₀W₀'s own levels, by a run on a coarse mesh, that becomes 0.33 eV.", "Whether the lowest singlet is bright is not settled, since a finer mesh or more bands may change the order of the lowest levels.", "Optical gap: 3.32 eV, with a numerical error of about 0.25 eV. That error's share from the basis isn't measured for this crystal, but is taken as 40% of G₀W₀'s correction for it, and at least 0.25 eV. The optical gap is an estimate of the indirect exciton's energy. Only the direct exciton is calculated, which lies at 3.65 eV, and the indirect one is taken to be bound as strongly. A compact exciton gains less from an indirect gap, so the real edge may lie somewhat higher. Light makes an indirect exciton only with a phonon, so absorption begins weakly.", "The compact d levels of Ti converge very slowly with the basis in GW, so where they form a band edge, the gap rests on the DFT code's correction for that basis, and may be off by a few tenths of an eV. But its accuracy isn't established for Ti, where the error may be larger."], "on_the_method": {"caveats": ["The optical gap is an estimate of the indirect exciton's energy.", "The compact d levels of Ti converge very slowly with the basis in GW, so where they form a band edge, the gap rests on the DFT code's correction for that basis, and may be off by a few tenths of an eV. But its accuracy isn't established for Ti, where the error may be larger."], "uncertainty_of_the_calculation": {"optical gap": "0.25 eV"}}}, "run_times": {"this_calculation": ["G₀W₀@r²SCAN quasiparticle energies with their ground state (12 atoms, 36 k-points, 400 bands, 100 eV screening cutoff): 27 s on 4 vCPUs (AMD EPYC).", "G₀W₀@r²SCAN quasiparticle energies with their ground state (12 atoms, 72 k-points, 400 bands, 100 eV screening cutoff): 19 s on 16 vCPUs (AMD EPYC).", "G₀W₀@r²SCAN quasiparticle energies without the basis correction, with their ground state (12 atoms, 72 k-points, 400 bands, 100 eV screening cutoff): 38 s on 4 vCPUs (Intel Xeon).", "G₀W₀@r²SCAN quasiparticle energies with the basis correction, with their ground state (12 atoms, 72 k-points, 279 bands, 100 eV screening cutoff): 39 s on 4 vCPUs (Intel Xeon).", "r²SCAN single point with band energies, 3 runs (12 atoms): from 6 s (64 k-points, bands at 12 k-points) to 10 s (256 k-points, bands at 53 k-points) on 4 vCPUs, summing to 24 s.", "r²SCAN DFPT permittivity and Born charges with their ground state (12 atoms, 128 k-points, 512-point k-mesh for the field's response in a reduced basis, 1,536-point k-mesh for the sum of the electric susceptibility): 3.4 min on 16 vCPUs (AMD EPYC).", "BSE@r²SCAN singlet and triplet excitons with their ground state and RPA screening, 6 runs (12 atoms): from 29 s (49 k-points, 14 valence and 6 conduction bands, 124 empty bands in the screening, 50 eV screening cutoff) to 4.0 min (288 k-points, 14 valence and 6 conduction bands, 124 empty bands in the screening, 50 eV screening cutoff) on 16 vCPUs, summing to 11 min.", "BSE@r²SCAN singlet and triplet excitons with their ground state and RPA screening (12 atoms, 675 k-points, 14 valence and 6 conduction bands, 124 empty bands in the screening, 50 eV screening cutoff): 22 min on 60 vCPUs (AMD EPYC).", "BSE@G₀W₀@r²SCAN singlet exciton with its quasiparticle energies and ground state (12 atoms, 49 k-points, 14 valence and 6 conduction bands, 352 empty bands in the screening, 100 eV screening cutoff): 4.2 min on 16 vCPUs (AMD EPYC).", "Together these used 27 vCPU-hours."]}}